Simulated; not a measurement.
{"formula": "SrAlIO6", "space_group": "P-31c", "property": "band gap", "method": {"name": "HSE06, without phonons or spin–orbit coupling, but for the values that name the coupling", "program": "dft", "known_error": "In our tests on crystals other than halides to which it gave 4 to 6 eV, HSE06 missed 14 measured band gaps by 0.4 eV on average, nearly always too narrow, and 28 edges of absorption by as much, either way."}, "notes": ["HSE06's band edges were sought on its k-mesh, at points where the ground state's bands lie at or near their edges, and where its own levels pointed to a narrower gap. So a place that symmetry doesn't fix is usually taken from those bands, and is only rough.", "The change that spin–orbit coupling makes to the gap is from HSE06 made self-consistent with it.", "Coordinates of k are in the reciprocal axes of the conventional cell."], "values": {"band_gap_eV": 4.98, "gap_type": "indirect", "valence_top_at": "near k = (0.21, 0.19, 0.36)", "conduction_bottom_at": "Γ", "least_direct_gap_eV": 5.06, "least_direct_gap_at": "Γ", "band_gap_with_spin_orbit_eV": 4.98, "least_direct_gap_with_spin_orbit_eV": 5.06}, "structure": {"cell": {"a": 5.035, "c": 10.849}, "sites": [["Sr", "2b", 0, 0, 0], ["Al", "2c", "1/3", "2/3", 0.25], ["I", "2d", "2/3", "1/3", 0.25], ["O", "12i", 0.0043, 0.3825, 0.6523]], "relaxed_in": "r²SCAN", "starting_structure": "a calculated one from the Alexandria database"}, "ground_state": {"method": "r²SCAN", "program": "dft", "energy_above_hull_meV_per_atom": 0, "band_gap_eV": 3.77, "band_gap_with_spin_orbit_eV": 3.78, "magnetic_order": "none"}, "run_times": {"this_property": ["HSE06 single point with band energies (18 atoms, 32 k-points, bands at 1 k-point): 19 s on 16 vCPUs (AMD EPYC).", "HSE06+SOC single point with band energies (18 atoms, 32 k-points, bands at 1 k-point): 97 s on 16 vCPUs (AMD EPYC).", "Together these used 31 vCPU-minutes."]}}